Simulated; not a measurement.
{"formula": "TbTaO4", "space_group": "P2/c", "property": "Seebeck coefficient against doping and temperature", "of": {"carriers": "holes"}, "method": {"name": "Boltzmann equation at a constant relaxation time, on r²SCAN's bands with spin–orbit coupling", "program": "VASP 6.6.1 and BoltzTraP2 26.3.1", "known_error": "In our only tests with gaps over 1 eV in r²SCAN, on three oxides and TiCoSb, whose gaps reach 2.2 eV, it fell short of all 14 measured coefficients, typically by a third."}, "notes": ["The bands are VASP's, with its own PAW files, since our DFT code can't give spin–orbit coupling with the PAW files that we made to hold 4f in the core. So their gap without the coupling can differ from the ground state's.", "BoltzTraP2 interpolated the bands from 235 k-points that symmetry leaves distinct, and misses further points near the edges by about 1 meV.", "Each mass is that of one parabolic band with as many holes and the same conductivity or Seebeck coefficient.", "The values without an axis are for grains of all orientations side by side. In so low a symmetry the axes are the conductivity's principal ones, which are found anew at each doping and temperature.", "While one sign of carrier conducts, the coefficient depends on how the relaxation time changes with energy, and not on its length. The second set of values has scattering in proportion to the density of states, which in doped crystals missed measurements by more, nearly always falling short, and sometimes had the wrong sign.", "Doping only moves the Fermi level in the static crystal's bands, which is crude at 10²¹ per cm³. Phonon drag and polarons are left out, and whether the crystal can be so doped or so heated isn't calculated.", "The remaining notes are on the crystal's structure and ground state.", "Tb is calculated as trivalent, with its 4f electrons held in the core, so their moment and levels are left out. Its PAW file is pslibrary's, regenerated with an added f projector that was set by agreement with VASP.", "Tb's filled 4f level can really lie above the anions' bands, and narrow the gap greatly.", "The gap in r²SCAN is usually too narrow, unless a real 4f level lies inside it.", "The ground state's values with spin–orbit coupling are our DFT code's without it, plus the changes that VASP finds in r²SCAN, since our DFT code can't add it with our PAW files that hold 4f electrons in the core."], "caution": "Some of these results are doubtful; see the notes after them.", "values": {"net_doping_per_cm3": [1e+18, 1e+19, 1e+20, 1e+21], "seebeck_coefficient_microvolt_per_K": {"300 K": [600, 403, 216, 81], "600 K": [721, 523, 329, 165], "900 K": [805, 606, 410, 229]}, "seebeck_coefficient_with_scattering_by_density_of_states_microvolt_per_K": {"300 K": [530, 333, 151, 23], "600 K": [632, 434, 240, 69], "900 K": [702, 504, 307, 124]}, "seebeck_coefficient_by_axis_microvolt_per_K": {"best conducting": {"300 K": [602, 405, 217, 71], "600 K": [706, 508, 313, 141], "900 K": [779, 581, 384, 201]}, "second": {"300 K": [606, 409, 222, 94], "600 K": [737, 540, 346, 182], "900 K": [822, 624, 427, 245]}, "third": {"300 K": [585, 388, 202, 96], "600 K": [740, 543, 352, 205], "900 K": [841, 643, 447, 267]}}, "conductivity_over_relaxation_time_1e18_per_ohm_m_s": {"300 K": [0.013, 0.13, 1.2, 9.8], "600 K": [0.0097, 0.097, 0.94, 7.9], "900 K": [0.0072, 0.071, 0.71, 6.3]}, "conductivity_over_relaxation_time_by_axis_1e18_per_ohm_m_s": {"best conducting": {"300 K": [0.022, 0.22, 2.1, 17], "600 K": [0.016, 0.16, 1.6, 12], "900 K": [0.011, 0.11, 1.0, 9.0]}, "second": {"300 K": [0.0094, 0.094, 0.92, 8.1], "600 K": [0.0079, 0.079, 0.77, 6.9], "900 K": [0.0063, 0.063, 0.63, 5.8]}, "third": {"300 K": [0.007, 0.069, 0.64, 4.6], "600 K": [0.0052, 0.052, 0.51, 4.5], "900 K": [0.0045, 0.045, 0.44, 4.2]}}, "fermi_level_below_the_valence_band_top_eV": {"300 K": [-0.11, -0.05, 0.01, 0.13], "600 K": [-0.3, -0.18, -0.06, 0.09], "900 K": [-0.52, -0.34, -0.16, 0.03]}, "conductivity_mass_in_electron_masses": {"300 K": [2.2, 2.2, 2.3, 2.9], "600 K": [2.9, 2.9, 3.0, 3.6], "900 K": [3.9, 3.9, 4.0, 4.4]}, "seebeck_mass_in_electron_masses": {"300 K": [2.3, 2.3, 2.4, 2.8], "600 K": [2.9, 2.9, 3.0, 3.5], "900 K": [3.7, 3.7, 3.8, 4.1]}, "highest_power_factor_over_relaxation_time_1e10_W_per_m_K2_s": {"300 K": 6.9, "600 K": 22, "900 K": 33}, "doping_at_that_power_factor_per_cm3": {"300 K": 4e+20, "600 K": 1e+21, "900 K": 1e+21}, "seebeck_coefficient_at_that_power_factor_microvolt_per_K": {"300 K": 122, "600 K": 165, "900 K": 229}, "gap_of_these_bands_eV": 4.51}, "structure": {"cell": {"a": 5.13, "b": 5.462, "c": 5.323, "beta": 96.57}, "sites": [["Tb", "2e", 0, 0.2352, 0.25], ["Ta", "2f", 0.5, 0.6945, 0.25], ["O", "4g", 0.252, 0.0838, 0.6008], ["O", "4g", 0.2684, 0.4381, 0.9902]], "relaxed_in": "r²SCAN", "starting_structure": "a calculated one from the Materials Project"}, "ground_state": {"method": "r²SCAN", "program": "our DFT code", "energy_above_hull_meV_per_atom": 0, "magnetic_order_without_4f_moments": "none"}, "notes_on_the_results": {"notes": ["The bands have a gap of 4.51 eV, against a gap of 4.56 eV without spin–orbit coupling. The 4f electrons of Tb are held in the core. That leaves out their moments, which would scatter the carriers, and their levels, which may lie in the gap and trap them.", "Within 0.3 eV of their top, the valence bands have maxima at Γ (one valley), at Γ (one valley, 0.19 eV lower), at a point near k = (0.29, 0.5, −0.25) (2 valleys, 0.22 eV lower) and at the zone-boundary point k = (0.5, 0, 0) (one valley, 0.28 eV lower). Here k is in the reciprocal axes of the conventional cell. Valleys with a barrier of under 15 meV between them count as one.", "The highest power factor is sought among the dopings of 10¹⁷ to 10²¹ per cm³ that give the coefficient the carriers' own sign, and leave the Fermi level within 0.5 eV of the gap. At 600 and 900 K it is still rising at one of those limits."]}, "run_times": {"this_property": ["VASP, r²SCAN single point, 2 runs (12 atoms): 73 s (36 k-points, light settings) and 3.3 min (150 k-points) on 4 vCPUs (AMD EPYC).", "VASP, r²SCAN single point with band energies (12 atoms, 72 k-points, bands at 247 k-points): 4.0 min on 16 vCPUs (AMD EPYC).", "VASP, r²SCAN+SOC single point with band energies, 3 runs (12 atoms, 72 k-points): from 7.6 min (bands at 12 k-points) to 20 min (bands at 176 k-points) on 16 vCPUs (AMD EPYC), summing to 40 min.", "BoltzTraP2, band interpolation and Boltzmann transport (12 atoms, 11 bands, 235 irreducible k-points): 7 s on 4 vCPUs (AMD EPYC).", "BoltzTraP2, band interpolation and search for valleys (12 atoms, 11 bands, 235 irreducible k-points): 3 s on 4 vCPUs (AMD EPYC).", "Together these used 12 vCPU-hours."]}}